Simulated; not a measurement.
{"formula": "Zr2Pd2Cu2InAl", "space_group": "P-4m2", "property": "plasma frequency and Fermi velocity", "method": {"name": "r²SCAN", "program": "The DFT code and BoltzTraP2 26.3.1", "known_error": "In our tests on 28 metals, its plasma frequencies missed the measured ones by 13% in the median and were mostly too high, most of all in the magnets Fe and FeSn, at 1.7 and 2.6 times the measured."}, "notes": ["BoltzTraP2 interpolated the bands from 366 irreducible k-points. The sums over the Fermi surface are at 300 K, without spin–orbit coupling. The plasma frequency is Drude's, unscreened. All electrons are taken to have one mean free path λ, which isn't calculated. Correlations that make electrons heavier are left out."], "structure": {"cell": {"a": 4.525, "c": 6.431}, "sites": [["Zr", "1a", 0, 0, 0], ["Zr", "1c", 0.5, 0.5, 0.5], ["Pd", "2g", 0, 0.5, 0.2667], ["Cu", "2g", 0, 0.5, 0.7348], ["In", "1b", 0.5, 0.5, 0], ["Al", "1d", 0, 0, 0.5]], "relaxed_in": "r²SCAN", "starting_structure": "a calculated one from the Open Quantum Materials Database"}, "values": {"plasma_frequency_eV": 3.67, "rms_fermi_velocity_1e5_m_per_s": 4.79, "resistivity_times_mean_free_path_1e-16_ohm_m2": 18.5, "lowest_plasma_frequency_eV": 3.54, "highest_plasma_frequency_eV": 3.74, "resistivity_times_mean_free_path_along_best_axis_1e-16_ohm_m2": 17.8, "resistivity_times_mean_free_path_along_worst_axis_1e-16_ohm_m2": 20.1}, "ground_state": {"method": "r²SCAN", "program": "dft", "energy_above_hull_meV_per_atom": 10, "magnetic_order": "none"}, "notes_on_the_results": {"notes": ["The plasma frequency is 3.74 eV in the ab plane and 3.54 along c, with a root mean square of 3.67. On their own k-mesh, these sums have 0.37 states per eV and atom at the Fermi level.", "The resistivity times λ is 17.8 × 10⁻¹⁶ Ω m² in the ab plane and 20.1 along c, with a harmonic mean of 18.5."]}, "run_times": {"this_property": ["r²SCAN single point with band energies, 2 runs (8 atoms, 360 k-points): 22 s (bands at 63 k-points) and 36 s (bands at 160 k-points) on 4 vCPUs (AMD EPYC).", "r²SCAN single point with band energies, 3 runs (8 atoms, 360 k-points): from 12 s (bands at 366 k-points) to 20 s (bands at 320 k-points) on 16 vCPUs (AMD EPYC), summing to 50 s.", "BoltzTraP2, band interpolation and Boltzmann transport, 3 runs (8 atoms, 5 bands): from 3 s (63 irreducible k-points) to 5 s (366 irreducible k-points) on 4 vCPUs, summing to 13 s.", "Together these used 18 vCPU-minutes."]}}